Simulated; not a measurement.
{"formula": "ScPd6Si4", "space_group": "P-6m2", "property": "orbital make-up of the electronic states", "method": {"name": "r²SCAN, with Löwdin's projections of the states", "program": "our DFT code", "known_error": "In our tests on 61 crystals, our DFT code and VASP agreed within 0.05 eV on a centre and 1 point on a share nine times in ten, but another choice of orbitals often changes a share by 10 to 60% of itself, and typically moves a centre by 0.1 eV, or by 0.3 for an early metal's d and 0.7 for a metal's p."}, "notes": ["Our DFT code projects the states on free atoms' orbitals, made orthogonal by Löwdin's method, and our own script averages over energy, so counts and shares are approximate.", "A shell's centre is the mean energy of the middle 80% of its filled states, over all its element's atoms, and its marks are the means around their 10% and 90% points. Its count includes its share of the bonds, so a formally empty shell has one too.", "Energies are from the Fermi level, and states are counted down to −12 eV, or −17 for Sc 3d and Si 3p. A shell may have gaps between its marks, so its centre is a mean and needn't be a level. Weight in a distant band can pull a mark far out, and the centre too.", "Densities of states are of both spins, and are converged to about 5%, except beside narrow peaks and in dips. Those at the Fermi level are averaged over about 0.1 eV, so beside a steep edge they take in its tail.", "The rest of the states lies in shells that aren't named, such as most elements' outer s, or in no orbital, as between the atoms. Most metals' empty p shells aren't projected on, so their neighbours' counts and shares take in part of that weight.", "The d shell of Sc is wide enough to take in part of the neighbours' states, so its weight in the filled states and at the Fermi level can be too high."], "values": {"filled_shells": {"Sc 3d": {"electrons_per_atom": 1.8, "centre_eV": -2.27, "lower_mark_eV": -6.5, "upper_mark_eV": -0.2}, "Pd 4d": {"electrons_per_atom": 9.3, "centre_eV": -4.28, "lower_mark_eV": -6.4, "upper_mark_eV": -2.4}, "Si 3p": {"electrons_per_atom": 2.8, "centre_eV": -4.36, "lower_mark_eV": -7.0, "upper_mark_eV": -0.9}}, "states_at_the_fermi_level_per_eV_per_atom": 0.36, "mean_states_per_eV_per_atom_in_ranges_from_the_fermi_level": {"−1.5 to 0 eV": 0.35, "−0.3 to 0 eV": 0.3, "0 to 0.3 eV": 0.48, "0 to 1.5 eV": 0.41}, "shares_at_the_fermi_level_percent": {"Si 3p": 35, "Pd 4d": 29, "Sc 3d": 25, "the rest": 11}, "states_at_the_fermi_level_per_eV_per_atom_of_its_element": {"Sc 3d": 0.97, "Pd 4d": 0.19, "Si 3p": 0.34}}, "structure": {"cell": {"a": 7.139, "c": 3.723}, "sites": [["Sc", "1a", 0, 0, 0], ["Pd", "3j", 0.5345, 0.4655, 0], ["Pd", "3k", 0.1954, 0.8046, 0.5], ["Si", "1c", "1/3", "2/3", 0], ["Si", "3k", 0.8125, 0.1875, 0.5]], "relaxed_in": "r²SCAN", "starting_structure": "a calculated one from the Alexandria database"}, "ground_state": {"method": "r²SCAN", "program": "our DFT code", "energy_above_hull_meV_per_atom": 1, "magnetic_order": "none"}, "notes_on_the_results": {"notes": ["Within 1.5 eV of the Fermi level the density of states, per eV and atom and averaged over about 0.1 eV, is highest (0.77) at +1.45 eV. Within 1.5 eV of the Fermi level it is lowest (0.26) at −1.45 eV."]}, "run_times": {"this_property": ["Our DFT code, r²SCAN single point with density of states (11 atoms, 360 k-points, 2,178-point k-mesh for the density of states): 29 s on 16 vCPUs (AMD EPYC)."]}}